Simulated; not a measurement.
{"formula": "YGe0.733Ga0.267", "space_group": "Cmcm", "property": "random alloy", "of": {"alloy": "YGe1-xGax", "x": 0.267}, "method": {"name": "r²SCAN on a special quasirandom cell of 60 atoms, at 0 K and without the entropy of mixing", "program": "The DFT code, and icet 4.0 for the arrangement", "known_error": "We have no test on such alloys, and in our tests on eight alloys of two metals, the mixing energy missed the measured or fitted one by 17 meV per atom on average, and by 48 in Cu–Au."}, "notes": ["The cell's spins were started in the ferromagnetic order that was found for YGa. No other start was tried, so a lower state may exist, and a real alloy's spins may be disordered. The mixing energy is taken from each end member's own lowest state, which for YGe has no moments.", "The formation energy is relative to hcp Y (ferromagnetic in r²SCAN, unlike the real metal; the moments lower that metal by about 40 meV per Y atom), α-Ga and diamond Ge."], "structure": {"cell": {"a": 4.313, "b": 10.749, "c": 3.97}, "sites": [["Y", "4c", 0, 0.1389, 0.25], [{"Ge": 0.733, "Ga": 0.267}, "4c", 0, 0.4186, 0.25]], "relaxed_in": "r²SCAN", "starting_structure": "one between the relaxed YGe and YGa, both begun in the structure of YGe, which is a calculated one from the Materials Project"}, "values": {"mixing_energy_meV_per_atom": -21.9, "interaction_parameter_eV_per_shared_site": -0.224, "formation_energy_eV_per_atom": -0.942, "net_spin_moment_μB_per_atom": 0.0, "density_g_per_cm3": 5.8, "volume_Å3_per_atom": 23.0, "volume_above_vegards_law_percent": -0.2}, "ground_state": {"method": "r²SCAN", "program": "dft", "energy_above_hull_meV_per_atom": 11}, "notes_on_the_results": {"notes": ["Among measured and predicted phases the hull is of Y4Ge3 (I-43d), YGe (Cmcm) and YGa2 (P6/mmm), and lies 33 meV per atom below the end members in this structure, from which the mixing energy is taken.", "The mixing energy takes the end members on the cell's own k-points, and would be −21.7 meV per atom with them on their usual meshes. In our tests on small cells of metals, the k-points left errors of up to 4 meV per atom in the mixing energy.", "The cell ended with next to no moment.", "The structure is the supercell's average, in YGe's symmetry, and the atoms lie up to 0.06 Å from its sites. A learned potential took the relaxation's first steps, and DFT finished it."]}, "run_times": {"this_property": ["r²SCAN single point, 10 runs: from 5 s (4 atoms, 120 k-points, spin-polarised) to 14 s (4 atoms, 420 k-points, spin-polarised, light settings) on 4 vCPUs (AMD EPYC), summing to 90 s.", "r²SCAN single point, 3 runs: from 5 s (8 atoms, 256 k-points, spin-polarised, light settings) to 13 s (4 atoms, 1,200 k-points) on 16 vCPUs (AMD EPYC), summing to 24 s.", "r²SCAN relaxation (4 atoms, 400 k-points, 5 steps): 10 s on 4 vCPUs (AMD EPYC).", "r²SCAN relaxation (4 atoms, 2,304 k-points, 5 steps): 13 s on 16 vCPUs (AMD EPYC).", "r²SCAN single point with band energies (4 atoms, 480 k-points, bands at 401 k-points): 10 s on 4 vCPUs (AMD EPYC).", "The learned potential PET-MAD, first guess at the structure, which DFT may not use (4 atoms): 11 s on 4 vCPUs (AMD EPYC).", "r²SCAN single point, 9 runs: from 7 s (4 atoms, 320 k-points, light settings) to 21 s (4 atoms, 320 k-points, spin-polarised, light settings) on 4 vCPUs (AMD EPYC), summing to 1.9 min.", "r²SCAN single point, 4 runs (spin-polarised): from 9 s (8 atoms, 192 k-points, light settings) to 27 min (60 atoms, 80 k-points) on 16 vCPUs (AMD EPYC), summing to 28 min.", "r²SCAN relaxation, 5 runs: from 9 s (4 atoms, 400 k-points, spin-polarised, 4 steps) to 37 min (60 atoms, 36 k-points, spin-polarised, 6 steps) on 16 vCPUs (AMD EPYC), summing to 68 min.", "r²SCAN relaxation (4 atoms, 400 k-points, 4 steps): 12 s on 4 vCPUs (AMD EPYC).", "r²SCAN single point with band energies (4 atoms, 2,160 k-points, bands at 347 k-points, spin-polarised): 20 s on 16 vCPUs (AMD EPYC).", "The learned potential PET-OMat, relaxations of the shaken end members, with the choice of their supercell (60 atoms): 23 s on 4 vCPUs (AMD EPYC).", "icet and the learned potential PET-OMat, search for a special quasirandom structure, and its relaxation to start DFT from (60 atoms): 26 s on 4 vCPUs (AMD EPYC).", "Together these used 26 vCPU-hours.", "Its runs, timed or not, include those on its pure end members."]}}